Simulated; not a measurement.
{"formula": "Y3Ru2Si4", "space_group": "C2/m", "property": "relaxed structure and formation energy", "method": {"name": "r²SCAN", "program": "dft", "known_error": "On alloys and other crystals with few anions or none in our tests, it missed measured formation enthalpies by 0.05 eV per atom and volumes by 1.5% on average. Its competing phases and elements may have used any of our builds. Put on one zero, their energies agreed within 0.13 meV per atom in nine of ten, but about one magnetic run in fifty ended in another state."}, "notes": ["A learned potential took the relaxation's first steps, and DFT finished it. No distortion of lower symmetry was looked for, except any that an order of spins or orbitals brings, so the crystal may be unstable against one.", "The hull is built from a list of measured and predicted phases of these elements, in the same method. Most of those were relaxed by a learned potential and then loosely by DFT, which in a few left the potential's cell as it was.", "In our tests the cohesive energies of 22 transition metals missed by 0.4 eV per atom on average, and a compound carries its elements' errors in proportion.", "The states at the Fermi level are averaged over about 0.1 eV.", "A label such as Y1 counts that element's sites, in the structure's order.", "The formation energy is relative to hcp Y (ferromagnetic in r²SCAN, unlike the real metal; the moments lower that metal by about 40 meV per Y atom), hcp Ru and diamond Si.", "Our list of phases has no other structure of this formula, so none was compared."], "values": {"formation_energy_eV_per_atom": -0.895, "energy_above_hull_meV_per_atom": 43, "cohesive_energy_eV_per_atom": 5.74, "band_gap_eV": 0.0, "states_at_fermi_level_per_eV_per_atom": 0.43, "unenhanced_sommerfeld_coefficient_mJ_per_K2_per_mol_of_atoms": 1.02, "density_g_per_cm3": 5.71, "volume_Å3_per_atom": 18.77, "magnetic_order": "none", "dimensions_of_bonding": 3, "is_polar": false, "nearest_neighbours_Å": {"Ru–Si": 2.34, "Y–Si": 2.9}, "neighbours": {"Y1": "8 Si (4 at 3.07, 2 at 3.10 and 2 at 3.22 Å), 4 Ru at 3.58 Å and 4 Y at 3.70 Å", "Y2": "8 Si at 2.90 to 3.36 Å, 4 Ru (1 at 3.03 and 3 at 3.10 Å) and 3 Y (1 at 3.33 and 2 at 3.70 Å)", "Ru": "4 Si (2 at 2.34, 1 at 2.39 and 1 at 2.44 Å), 4 Y (1 at 3.03 and 3 at 3.10 Å) and 2 Ru at 3.09 Å", "Si1": "3 Ru (2 at 2.34 and 1 at 2.44 Å), 1 Si at 3.02 Å and 6 Y at 3.05 to 3.36 Å", "Si2": "1 Ru at 2.39 Å, 2 Si at 2.60 Å and 6 Y at 2.90 to 3.22 Å"}, "lowest_mixture_of_other_formulas": [{"formula": "YRu2Si2", "space_group": "I4/mmm", "share_of_atoms": 0.556, "formation_energy_eV_per_atom": -0.97, "structure_is_from": "the Materials Project"}, {"formula": "YSi", "space_group": "Cmcm", "share_of_atoms": 0.444, "formation_energy_eV_per_atom": -0.9, "structure_is_from": "the Materials Project"}], "energy_above_that_mixture_meV_per_atom": 43}, "structure": {"cell": {"a": 10.68, "b": 4.167, "c": 8.008, "beta": 108.56}, "sites": [["Y", "2a", 0, 0, 0], ["Y", "4i", 0.3837, 0, 0.3037], ["Ru", "4i", 0.3154, 0, 0.6435], ["Si", "4i", 0.1037, 0, 0.4089], ["Si", "4i", 0.2779, 0, 0.9218]], "relaxed_in": "r²SCAN", "before_relaxation": {"source": "a calculated one from the Alexandria database", "space_group": "C2/m", "cell": {"a": 10.686, "b": 4.176, "c": 8.042, "beta": 108.71}, "sites": [["Y", "2a", 0, 0, 0], ["Y", "4i", 0.3833, 0, 0.3027], ["Ru", "4i", 0.3161, 0, 0.6438], ["Si", "4i", 0.1011, 0, 0.4099], ["Si", "4i", 0.2789, 0, 0.9224]]}}, "notes_on_the_results": {"notes": ["The relaxed crystal is itself among the listed phases, one from Alexandria.", "No lower state came from starting with parallel or opposed spins."]}, "run_times": {"relaxation_and_ground_state": ["The learned potential PET-MAD, first guess at the structure, which DFT may not use (9 atoms): 9 s on 4 vCPUs (Intel Xeon).", "r²SCAN single point, 4 runs (9 atoms): from 9 s (240 k-points, light settings) to 20 s (60 k-points, spin-polarised) on 4 vCPUs (Intel Xeon), summing to 49 s.", "r²SCAN single point, 9 runs: from 11 s (9 atoms, 576 k-points) to 29 s (18 atoms, 120 k-points, spin-polarised, light settings) on 16 vCPUs, summing to 2.4 min.", "r²SCAN relaxation (9 atoms, 240 k-points, 6 steps): 16 s on 16 vCPUs (Intel Xeon).", "r²SCAN single point with band energies (9 atoms, 288 k-points, bands at 369 k-points): 15 s on 16 vCPUs (AMD EPYC).", "Together these used 50 vCPU-minutes."]}}